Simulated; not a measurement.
{"formula": "Mg8AuGa2", "space_group": "Immm", "property": "electric field gradients and quadrupole couplings", "method": {"name": "r²SCAN", "program": "dft", "known_error": "These runs use's own PAW data, which differ from the ground state's."}, "notes": ["The gradients are for atoms at rest. Vzz is the tensor's principal value of largest size. A coupling is the size of eQVzz/h, for the isotope's tabulated quadrupole moment Q (Stone, IAEA, INDC(NDS)-0833, 2021). A site's number counts its element's sites in the structure's order.", "Spin–orbit coupling is left out, which can move the gradients at and beside Au. In our tests it moved some heavy elements' by next to nothing, and Bi's in Bi₂Se₃ by over half."], "caution": "Some of these results are doubtful; see the notes after them.", "values": {"sites": {"Mg1": {"Vzz_1e21_V_per_m2": -0.34, "asymmetry": 0.35, "isotope": "25Mg", "quadrupole_coupling_size_MHz": 1.66, "highest_NQR_line_MHz": 0.486}, "Mg2": {"Vzz_1e21_V_per_m2": 0.63, "asymmetry": 0.21, "isotope": "25Mg", "quadrupole_coupling_size_MHz": 3.01, "highest_NQR_line_MHz": 0.896}, "Mg3": {"Vzz_1e21_V_per_m2": 1.23, "asymmetry": 0.7, "isotope": "25Mg", "quadrupole_coupling_size_MHz": 5.91, "highest_NQR_line_MHz": 1.64}, "Au": {"Vzz_1e21_V_per_m2": -7.39, "asymmetry": 0.63, "Vzz_axis": "along b", "isotope": "197Au", "quadrupole_coupling_size_MHz": 97.7, "highest_NQR_line_MHz": 52.0}, "Ga": {"Vzz_1e21_V_per_m2": -2.33, "asymmetry": 0.67, "isotope": "69Ga", "quadrupole_coupling_size_MHz": 9.62, "highest_NQR_line_MHz": 5.16}}}, "structure": {"cell": {"a": 4.575, "b": 6.964, "c": 13.65}, "sites": [["Mg", "4g", 0, 0.2776, 0], ["Mg", "4i", 0, 0, 0.1624], ["Mg", "8l", 0, 0.2299, 0.3485], ["Au", "2b", 0, 0.5, 0.5], ["Ga", "4j", 0.5, 0, 0.3193]], "relaxed_in": "r²SCAN", "starting_structure": "a calculated one from the Alexandria database"}, "ground_state": {"method": "r²SCAN", "program": "dft", "energy_above_hull_meV_per_atom": 43, "magnetic_order": "none"}, "notes_on_the_results": {"notes": ["At Au, a coarser mesh of k-points changes the gradient by 13%.", "By Löwdin's projections in the DFT code, Au's d orbitals hold 9.79 electrons, and dxy + dx²−y² − (dxz + dyz)/2 − dz² is +0.01, with z along the axis of Vzz. These counts move charge from anions to cations, so they compare only between sites with like neighbours, and to about 0.03 electron. A positive imbalance makes Vzz more positive, but uneven p orbitals, which aren't counted, often outweigh it.", "The gradient at Au is less sure than the known error says. Those of linear gold(I) were 11 to 38% too small, and those of square-planar gold(III) up to 1.9 mm/s off, most of all where the measured one is near zero.", "At Mg1, Mg2, Mg3 and Ga, a coarser mesh of k-points may change the gradient by up to a quarter, or by 0.04 × 10²¹ V/m² where it is small."]}, "run_times": {"this_property": ["r²SCAN single point with electric field gradients (11 atoms, 960 k-points): 82 s on 4 vCPUs (Intel Xeon).", "r²SCAN single point with electric field gradients on a coarser k-mesh as a check (11 atoms, 432 k-points): 43 s on 4 vCPUs (Intel Xeon).", "r²SCAN single point (11 atoms, 432 k-points): 46 s on 4 vCPUs (Intel Xeon).", "Together these used 11 vCPU-minutes."]}}